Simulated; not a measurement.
{"formula": "MoS2", "space_group": "P6_3/mmc", "property": "self-trapping of a carrier as a small polaron", "of": {"carrier": "electron"}, "method": {"name": "r²SCAN+rVV10 supercell at one k-point, searched from several distortions in PBEsol, with the carrier's self-interaction avoided by taking its energy from an orbital of the distorted, neutral cell and its forces from a run with a twentieth of it", "program": "VASP 6.6.1, with our DFT code for the permittivities", "known_error": "In 34 cases in oxides and halides, of which only three were free holes, it agreed with measurement on whether a carrier traps itself."}, "notes": ["A starting distortion around a single atom was calculated for Mo, and for no other element.", "The remaining notes are on the crystal's structure and ground state.", "A crystal with this formula and space group has been made, but this one began from another, predicted structure, and needn't have the same arrangement of atoms.", "The gap in r²SCAN+rVV10 is typically 20 to 30% too narrow, by our tests."], "caution": "Some of these results are doubtful; see the notes after them.", "structure": {"cell": {"a": 3.171, "c": 13.567}, "sites": [["Mo", "2c", "1/3", "2/3", 0.25], ["S", "4e", 0, 0, 0.1353]], "relaxed_in": "r²SCAN+rVV10", "starting_structure": "a calculated one from the Alexandria database"}, "values": {"trapping_energy_eV": 0.0}, "ground_state": {"method": "r²SCAN+rVV10", "program": "our DFT code", "energy_above_hull_meV_per_atom": 24, "magnetic_order": "none"}, "notes_on_the_results": {"notes": ["The perfect crystal gains by a distortion that a defect or a carrier set off in another calculation, so it is probably unstable at 0 K, and these numbers are for the undistorted form.", "The supercell has 54 atoms, and its images lie 9.5 Å apart. In that cell, at one mean-value k-point, away from Γ, VASP relaxed two starting distortions with PBEsol, in which none bound the electron, and then the likeliest of them with r²SCAN+rVV10. In r²SCAN+rVV10, at that k-point, the undistorted cell's lowest empty orbital is 93% on Mo and 7% on S, counting only what lies within spheres about the atoms, which would miss much of it if it is s-like.", "No self-trapped electron was found. From the likeliest starting structure it spread too far to count as localised in both functionals, even when the forces that it exerts on the atoms were artificially increased. So the trapping energy is given as 0. A large polaron, wider than the cell, isn't ruled out.", "The remaining notes are on the crystal's structure and ground state.", "The crystal lies 24 meV per atom above another structure of this formula, a measured one (COD 1531960) in space group P6_3/mmc too but with its atoms arranged differently."]}, "run_times": {"this_property": ["Our DFT code, r²SCAN single point, 2 runs (6 atoms): 5 s (98 k-points) and 6 s (432 k-points) on 4 vCPUs (AMD EPYC).", "Our DFT code, r²SCAN single point with band energies, 3 runs (6 atoms, 98 k-points): from 4 s (bands at 16 k-points) to 6 s (bands at 67 k-points) on 4 vCPUs (AMD EPYC), summing to 15 s.", "Our DFT code, r²SCAN DFPT Γ-point phonons, permittivity and Born charges with their ground state (6 atoms, 162 k-points, further k-points of its own for the field's response): 35 s on 4 vCPUs (AMD EPYC)."]}}